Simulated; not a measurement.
{"property": "adsorption energy", "adsorbate": "Mo(NMe2)4", "adsorbate_name": "tetrakis(dimethylamido)molybdenum", "adsorbate_formula": "C8H24MoN4", "surface": "bare Mo(110)", "series": ["Adsorption of compounds of Mo on bare Mo(110), changing the ligands", "Adsorption of the compounds M(NMe2)4 on bare Mo(110), changing the central atom M", "Adsorption of Mo(NMe2)4 on the close-packed faces of bare metals, changing the metal", "Adsorption of Mo(NMe2)4 on the metals, nitrides and oxides that meet in selective deposition, changing the surface"], "definition": "The energy of the slab with one adsorbate, less those of the relaxed clean slab and the free adsorbate, so that a negative one means binding. It has no zero-point, thermal or spin–orbit term.", "method": "Plane-wave PAW DFT, with a dipole correction and Gaussian smearing of 0.2 eV, extrapolated to none. r²SCAN+rVV10 relaxed the slabs at a cutoff of 570 eV with a Γ-centred 3×3 mesh. rev-vdW-DF2 and vdW-DF2 each relaxed the lowest structure and its references again, with no search of its own (so a looser form may be lower in it) and with the slab scaled to its own lattice, at 510 eV (570 for vdW-DF2). The free adsorbate is in a box, at Γ with 0.01 eV of smearing, relaxed from a conformer that the learned potential OrbMol chose. The DFT code's cutoffs are the middle of a smooth edge, and its single points have its search for lower electronic states. The slab's runs have no spin, and that with the adsorbate was tested for a magnetic state.", "slab": "The slab was cut from the bulk crystal, with 4 atomic layers. The lowest 2 are held at the bulk's places. Its cell has 64 Mo, and one adsorbate on one side, which is 0.89 per nm².", "search": "The learned potential PET-MAD with D3 and another learned potential proposed poses from 240 starts and 48 further moves. DFT took a few steps in 10 trials, and went on to relax 4. The search was for the whole molecule, and didn't look for its reactions, whose products may lie much lower. Starts were put in contact, so a barrier may lie between the gas and a structure here.", "known_errors": "Against 16 measured energies of NH₃ and small organic molecules on Cu, Ag, Au and Pt, r²SCAN+rVV10 failed our check. It missed them by 0.22 eV on average (31% of their mean), always binding too strongly, and changes between like cases by 0.22 eV (42%). The other methods' errors in the energies were 11% in rev-vdW-DF2, 34% in vdW-DF2 and 55% in RPBE (4 cases). None of those adsorbates had Mo. Against the RPA on its own structures, on Cu, Ru, Mo and TiN, r²SCAN+rVV10 bound molecules more strongly by 0.42 eV on average (44%, in 38 cases), and atoms and radicals by 0.45 eV (12%, in 17). rev-vdW-DF2 did so by 21% and 13%. In 70 random cases, two searches that were at least as thorough as this one differed by over 0.05 eV in five (by up to 1.2 eV, or about 50%), and in a sixth only one of them found a minimum with the molecule whole. So a lower structure is missed in a few per cent or more. In 25 cases, 1.3 to 2 times the area moved the energy by 0.02 eV on average (1%), and 0.19 at most. On ten metallic faces two more held layers moved CO's and O's energies by 0.06 eV on average (2%), and by 0.13 at most.", "doubts": ["Some of these results are doubtful; see the notes after them."], "adsorption_energy_eV": {"r²SCAN+rVV10": -4.31, "rev-vdW-DF2": -3.9, "vdW-DF2": null}, "why_null": {"vdW-DF2": "It didn't keep this form in that functional. It is split into C6H18MoN3 (bonded to the surface's Mo) and C2H6N (bonded to the surface's Mo). Within the adsorbate 1 Mo–N bond opened."}, "agreement": "The 2 functionals agree on the sign. They span 0.41 eV, or 10% of r²SCAN+rVV10's value.", "in_r²SCAN+rVV10": {"geometry": {"about": "A bond here is a distance within 0.4 Å of the sum of two covalent radii, or 0.3 Å with H.", "binding": "Its Mo is bonded to 3 Mo of the surface; 3 of its N are each bonded to 1 Mo of the surface.", "bonds_to_the_surface": {"adsorbate Mo (which had bonds to 4 N) to surface Mo": {"ang": [2.58, 2.79, 2.98], "bond_index_ICOBI": [0.94, 0.46, 0.32]}, "adsorbate N (which had bonds to 2 C and 1 Mo) to surface Mo": {"ang": [2.17, 2.17, 2.18], "bond_index_ICOBI": [0.51, 0.51, 0.46]}}, "height_of_its_lowest_Mo_over_the_outermost_Mo_ang": 2.2, "its_most_changed_bonds_free_and_adsorbed_ang": {"Mo–N": [[1.94, 2.357], [1.94, 2.354], [1.94, 2.191], [1.94, 1.986]], "C–N": [[1.453, 1.477], [1.453, 1.477], [1.453, 1.435], [1.453, 1.471]], "C–H": [[1.099, 1.086], [1.1, 1.11], [1.091, 1.101], [1.091, 1.1]]}, "largest_move_in_the_slab_but_for_H_ang": {"Mo": 0.21}, "shortest_distance_to_its_periodic_images_ang": 3.34}, "parts_of_the_energy_eV": {"straining_the_slab": 0.49, "straining_the_adsorbate": 5.73, "between_its_periodic_images_without_the_slab": -0.03, "joining_the_two_in_those_shapes": -10.5}, "rVV10's_term_within_the_whole_eV": -1.49, "bader_charges_e": {"net_on_the_adsorbate's_atoms": -1.08, "at_its_closest_bonds_before_and_after": {"adsorbate Mo (which had bonds to 4 N)": [1.87, 1.12], "adsorbate N (which had bonds to 2 C and 1 Mo)": [-1.13, -1.15], "surface Mo": [-0.07, 0.04]}}, "dipole_of_the_free_adsorbate_debye": 0.0, "work_function_clean_and_covered_eV": [4.74, 2.95], "d_band_centre_of_the_clean_site_from_the_fermi_level_eV": {"Mo": -0.22}, "other_relaxed_structures": [{"binding": "Its Mo is bonded to 1 Mo of the surface; 3 of its N are each bonded to 1 Mo of the surface.", "closest_bonds": ["adsorbate Mo (which had bonds to 4 N) to surface Mo, 2.67 Å", "adsorbate N (which had bonds to 2 C and 1 Mo) to surface Mo, 2.18 Å"], "energy_from_the_same_zero_eV": -4.22}, {"binding": "It is split into C6H18MoN3 (bonded to the surface's Mo) and C2H6N (bonded to the surface's Mo). Within the adsorbate 1 Mo–N bond opened.", "energy_from_the_same_zero_eV": -3.89}], "structure": {"about": "In Å, from the slab's nearest atom, with z along the outward normal.", "cell_ang": [[10.891, 0.0, 0.0], [-3.63, 10.268, 0.0], [0.0, 0.0, 31.0]], "adsorbate": ["Mo -1.70 1.37 2.02", "C -1.24 2.02 4.52", "N -0.80 2.62 3.28", "C 0.03 3.77 3.49", "H -0.39 1.66 5.13", "H -1.88 1.13 4.34", "H -1.84 2.71 5.13", "H 0.34 4.19 2.53", "H 0.93 3.51 4.06", "H -0.50 4.55 4.06", "C 0.54 -1.07 2.96", "N 0.30 0.14 2.14", "C 1.39 1.04 2.55", "H 0.21 -0.93 3.99", "H 1.62 -1.28 2.97", "H 0.07 -1.95 2.55", "H 2.37 0.59 2.30", "H 1.31 2.02 2.08", "H 1.39 1.20 3.64", "C -4.72 2.74 2.97", "N -3.51 2.88 2.14", "C -2.99 4.20 2.54", "H -5.26 3.69 3.00", "H -5.42 2.01 2.58", "H -4.46 2.46 4.01", "H -3.73 4.99 2.30", "H -2.03 4.43 2.06", "H -2.82 4.25 3.63", "C -2.47 -1.66 2.58", "N -2.99 -0.40 2.04", "C -4.36 -0.30 2.55", "H -1.58 -1.97 2.03", "H -3.22 -2.45 2.50", "H -2.18 -1.57 3.64", "H -4.92 0.46 1.99", "H -4.39 0.00 3.61", "H -4.88 -1.26 2.45"], "nearest_atoms_of_the_slab": ["Mo 0.00 0.00 0.00", "Mo -3.58 2.54 0.00", "Mo -2.75 -0.10 -0.11", "Mo -5.48 -0.04 -0.19", "Mo -1.79 -2.66 -0.20", "Mo -1.80 5.08 -0.22", "Mo 1.81 2.52 -0.22", "Mo -0.91 2.51 -0.15", "Mo 2.75 -0.05 -0.21", "Mo -4.55 5.10 -0.21", "Mo 0.90 5.07 -0.21", "Mo 0.91 -2.59 -0.22", "Mo -6.32 2.52 -0.22", "Mo -4.56 -2.66 -0.26", "Mo -7.27 -2.62 -0.20", "Mo -3.62 -5.20 -0.20"]}}, "as_the_other_functionals_relaxed_it": {"rev-vdW-DF2": {"lattice_longer_by_percent": 0.1, "bond_from_its_Mo_to_Mo_ang": 2.58}}, "orbital_levels_from_the_vacuum_eV": {"about": "An empty level within 1.2 eV of the vacuum is left out.", "r²SCAN+rVV10": {"free_adsorbate": {"highest_filled": -2.67}}}, "notes_on_the_results": {"doubts": ["It counts as whole, but has 2 Mo–N bonds stretched by over 18%, and so has gone part of the way to a reaction."]}, "runs_below": "They are those on the slab with its adsorbate, and any that ran out of memory. The references' had like inputs, and are left out with their warnings. The first steps were stopped after six on purpose, which the DFT code can call a failure.", "run_times": ["run in the DFT code that needed more memory, 2 runs: 71 to 158 s each on 8 vCPUs (AMD EPYC).", "relaxations with a learned potential, and not DFT (101 atoms): 48 s on one shared H100.", "search for poses with the learned potential PET-MAD-S 1.6.0 and D3 (101 atoms): 2,034 s on 16 vCPUs (AMD EPYC).", "r²SCAN+rVV10 first steps from several poses in the DFT code, 3 runs (101 atoms): 1,663 to 2,792 s each on 8 vCPUs (AMD EPYC).", "r²SCAN+rVV10 relaxation, 4 runs (101 atoms): 1,233 to 2,264 s each on 8 vCPUs (AMD EPYC).", "r²SCAN+rVV10 single point (101 atoms): 971 s on 32 vCPUs (AMD EPYC).", "r²SCAN+rVV10 single point, 2 runs (101 atoms): 352 to 452 s each on 16 vCPUs (AMD EPYC).", "rev-vdW-DF2 relaxation (101 atoms): 935 s on 8 vCPUs (AMD EPYC).", "rev-vdW-DF2 single point (101 atoms): 94 s on 16 vCPUs (AMD EPYC).", "vdW-DF2 relaxation (101 atoms): 852 s on 16 vCPUs (AMD EPYC).", "vdW-DF2 single point (101 atoms): 110 s on 16 vCPUs (AMD EPYC)."]}